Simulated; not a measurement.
{"formula": "Mo", "space_group": "Im-3m", "property": "dilute substitutional solute", "of": {"solute": "Si"}, "method": {"name": "r²SCAN supercell, relaxed in a fixed cell and corrected for its strain", "program": "dft", "known_error": "In pure non-magnetic metals, plain r²SCAN missed 22 measured heats of solution by 0.13 eV on average and up to 0.5, 32 changes of volume by 0.6 Å³ and up to 3.8, with transition metals' the worst, and 18 bindings with a vacancy by 0.07 eV and up to 0.2, and all three heats at saturation were 0.3 to 0.7 eV too high."}, "notes": ["One atom of Si took the place of one of Mo in a supercell of 54 atoms that repeats every 9.5 Å, and the atoms were relaxed in the fixed cell.", "No site between the atoms was calculated. Each relaxation kept its starting symmetry, so a lower form with less would have been missed. Zero-point motion and the entropy of vibrations are left out."], "structure": {"cell": {"a": 3.151}, "sites": [["Mo", "2a", 0, 0, 0]], "relaxed_in": "r²SCAN", "starting_structure": "a measured one from the Crystallography Open Database"}, "values": {"replaces": "Mo", "heat_of_solution_from_its_element_eV": -0.58, "heat_of_solution_at_saturation_eV": 0.74, "change_of_volume_Å3_per_solute_atom": -3.6, "strongest_binding_with_a_neighbouring_vacancy_eV": 0.11}, "ground_state": {"method": "r²SCAN", "program": "dft", "energy_above_hull_meV_per_atom": 0, "magnetic_order": "none"}, "notes_on_the_results": {"notes": ["Its heat of solution is −0.58 eV, counted from Si (space group Fd-3m), so dissolving it gives off heat. At saturation the heat is 0.74 eV, with a chemical potential, counted from the element at 0 K, of −1.32 eV for Si, in equilibrium with solid Mo₃Si from the Materials Project. The higher that is, the less dissolves.", "Relaxing moves the nearest atoms: 14 Mo by 0.01 Å inwards on average. By the cell's stress and the host's bulk modulus, each atom of Si would shrink the crystal by 3.6 Å³, or 23% of a mean atom's volume. No moment was put on the solute.", "Its binding energy with a vacancy of Mo at 2.73 Å is 0.11 eV, so they attract. There the Si moves 0.09 Å towards the empty site. With other neighbours it is −0.11 eV for Mo at 3.15 Å. Each is counted from the solute and the vacancy in cells of their own, with every cell corrected for its strain."]}, "run_times": {"this_property": ["Choice of a supercell: 3 s on 16 vCPUs (Intel Xeon).", "r²SCAN single point, 3 runs (1 atom, 24×24×24 k-mesh): 4 to 5 s each on 4 vCPUs (AMD EPYC), summing to 14 s.", "r²SCAN single point, 8 runs: from 22 s (54 atoms, 3×3×3 k-mesh, spin-polarised) to 3.1 min (53 atoms, 256 k-points) on 16 vCPUs (AMD EPYC), summing to 9.5 min.", "r²SCAN relaxation in a fixed cell, 8 runs (3×3×3 k-mesh): from 13 s to 50 s (both of those: 53 atoms, 5 steps) on 16 vCPUs (AMD EPYC), summing to 3.7 min.", "Together these used 3.5 vCPU-hours.", "Its runs, timed or not, include those on the perfect crystal, but not any shared ones behind its elements' energies and its competing phases."]}}